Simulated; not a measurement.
{"material": "amorphous SiO₂/largely crystalline HfO₂ with an oxide layer of 75% Ge and 25% Pm", "family": "dipole layers between amorphous silica and largely crystalline hafnia", "design": {"dopant": "Ge", "codopant": "Pm", "share": 25}, "added_cations_1e14_per_cm2": {"Ge": 5.44, "Pm": 1.81}, "method": "Learned potentials made this structure. NEP89 quenched the two films, and PET-MAD relaxed them, and then, with every mass set to 25 u, melted the middle of the stack at 5000 K, held it at 3200 K for 4.5 ps, cooled it to 1400 K in 9 ps and then to 100 K, and relaxed it. r²SCAN in our DFT code at 500 eV (PAW, Γ point, dipole correction) then relaxed it for up to 12 steps, towards 0.12 eV/Å. Atoms tagged 0 stayed where the potentials put them, and those tagged 2 moved as one body. The undoped stacks' and crystalline oxides' values were calculated beforehand in our DFT code, with the same PAW files. A threshold shift is the vacuum step of a blank, which is the same stack with a layer of HfO₂, less this stack's. The learned potential is poor for open 4f shells, so it melted La in place of Pm, and only the DFT relaxation tells the two apart. There Pm is trivalent, with its 4f electrons held in the core, so their levels are left out of the gap.", "check_against_measurements": "This method missed its check: for six elements, differences between mean shifts were 0.32 V off, where 0.25 was allowed and predicting no change gives 0.44. That supports a large change's direction, and not its size. The other quantities are unchecked. No measured shift was compared for Ge. No measured shift was compared for Pm.", "limits": "There is no silicon channel, gate metal or fixed charge, and the layer was put at the interface by hand. The potentials have no explicit long-range electrostatics. PET-MAD's energies favour large dipoles more than r²SCAN's do, so it probably exaggerates differences between layers. The slab's free faces can set its gap. The melt's height is fixed by an assumed volume for each oxide, which the added thickness mostly repeats.", "note": "This is one small glass. Its step scatters from glass to glass by 0.6 to 1.2 V, depending on the layer, so only the mean of many is a prediction. A state's shares are as our DFT code divides it among the atoms, and another division would give other shares.", "caution": "Some of these results are doubtful; see the notes after them.", "zero_of_the_shifts": "The blank only adds HfO₂ to HfO₂, which should shift nothing, yet its vacuum step lies 0.26 ± 0.05 V from that of the stack with no layer, for an unknown cause. So the zero of these shifts is unsure by about that much, and those from the blank were mostly more negative than the measured ones. This layer's mean shift is negative from the blank and positive from the stack with no layer, so the calculation doesn't show which way it moves a threshold.", "threshold_shift_of_all_cells_V": {"mean": -0.128, "standard_error": 0.075, "cells": 126, "mean_from_the_stack_with_no_layer": 0.147}, "r2SCAN": {"vacuum_step_hafnia_less_silica_eV": -2.531, "slab_gap_eV": 3.426, "highest_filled_state_shares": {"O": 0.95, "Si": 0.02, "Hf": 0.0, "Ge": 0.01, "Pm": 0.02}, "lowest_empty_state_shares": {"O": 0.46, "Si": 0.0, "Hf": 0.43, "Ge": 0.11, "Pm": 0.0}, "threshold_shift_V": 0.913, "largest_force_left_eV_per_angstrom": 0.084, "dopants": {"Ge": {"effective_coordination_number": 4.18, "oxygen_bond_angstrom": 1.772, "share_of_its_oxygens_on_Si": 0.22, "share_of_its_oxygens_on_Hf": 0.7}, "Pm": {"effective_coordination_number": 4.34, "oxygen_bond_angstrom": 2.32, "share_of_its_oxygens_on_Si": 0.45, "share_of_its_oxygens_on_Hf": 0.73}}, "Si_O_Si_bridges": 41, "oxygens_on_one_Si": 14, "O_O_bonds": 0}, "structure_from_the_learned_potentials": {"cell_angstrom": [10.5, 10.5, 30.0], "elements": "O O O O O O Si Si O Si Si O Si Si O O O Si O O O O O Si O Si O O O O O O Si O O Si Si Si O Si O O O O Si O O O Si O O Si Si Si O Si O O O Si O Si O O O Si O O O Si O O O Hf O Hf O O Hf O O O O O Hf Hf O O O O O O Hf O Hf O O O O Hf O O O O O O Hf Hf Hf Hf O O Hf O O O Hf Hf O O O Hf O O O Hf Hf Hf O Hf O O O Hf Hf O O Hf O O O O O Hf Ge Ge O O O O Ge O Pm O O O O Ge O O O Ge Ge Pm O O O", "tags": "01001011010111000000111110000110010111011001010100001110001000111111111121122112221212221211211211112221111212112222212221212222212112111211211111111111111111111111111", "positions_angstrom": [[6.141, 8.973, 7.703], [1.568, 2.568, 15.847], [9.391, 1.949, 9.463], [10.166, 5.298, 6.657], [0.978, 7.567, 10.159], [6.963, 2.756, 8.815], [8.346, 3.197, 9.564], [1.824, 8.992, 17.071], [1.742, 6.793, 5.885], [4.238, 8.673, 10.891], [8.683, 5.002, 7.263], [8.915, 0.411, 11.515], [7.513, 4.716, 14.162], [1.717, 9.694, 12.638], [5.403, 3.307, 6.858], [3.148, 7.397, 8.062], [1.824, 9.548, 8.386], [3.17, 6.574, 6.657], [3.683, 3.306, 8.835], [4.172, 9.455, 9.452], [5.57, 8.976, 11.772], [7.912, 3.11, 14.034], [9.657, 5.876, 10.81], [3.113, 3.894, 10.276], [4.428, 7.107, 10.552], [0.199, 6.823, 6.407], [8.494, 9.266, 6.979], [4.538, 7.1, 5.928], [6.724, 8.22, 5.408], [2.867, 2.557, 11.124], [1.367, 3.398, 12.987], [7.877, 6.436, 7.042], [0.592, 8.653, 8.973], [1.79, 4.92, 10.178], [10.077, 9.801, 9.456], [9.036, 0.42, 9.922], [0.778, 6.087, 10.838], [6.3, 9.058, 13.233], [7.638, 0.006, 9.217], [8.249, 5.3, 11.397], [5.568, 10.336, 13.882], [3.407, 5.007, 6.909], [8.854, 4.558, 8.836], [1.142, 6.046, 12.427], [5.357, 8.448, 6.346], [6.854, 5.95, 10.815], [4.016, 9.436, 6.688], [3.431, 1.849, 13.738], [8.147, 7.855, 6.197], [7.968, 3.675, 6.577], [6.979, 1.038, 6.87], [7.304, 10.127, 7.691], [2.316, 2.138, 12.582], [5.311, 5.782, 10.32], [7.935, 9.128, 13.108], [4.506, 4.257, 7.824], [0.11, 7.644, 7.809], [5.345, 5.358, 8.738], [6.085, 7.754, 14.215], [3.329, 9.028, 8.136], [9.567, 7.525, 5.429], [6.842, 2.643, 7.205], [8.144, 3.69, 11.08], [9.412, 0.595, 14.084], [2.807, 9.014, 11.615], [9.246, 10.053, 12.842], [4.378, 4.637, 11.011], [7.22, 0.893, 15.799], [8.313, 5.513, 12.985], [1.345, 4.927, 13.58], [2.428, 9.53, 14.066], [1.502, 0.772, 12.299], [10.304, 3.594, 24.591], [3.252, 5.96, 17.638], [0.212, 7.852, 20.551], [10.303, 10.285, 23.065], [5.053, 9.166, 22.778], [6.577, 2.485, 20.339], [1.735, 1.412, 20.406], [5.052, 6.444, 22.579], [5.054, 3.915, 22.769], [6.801, 3.595, 24.588], [1.289, 3.252, 20.172], [8.553, 9.17, 22.772], [5.135, 1.002, 20.289], [6.803, 5.033, 23.059], [10.305, 6.401, 24.53], [10.301, 1.151, 24.542], [3.576, 1.866, 19.296], [1.552, 9.165, 22.773], [10.17, 5.363, 20.959], [4.108, 7.326, 18.902], [1.552, 7.692, 24.162], [3.08, 7.852, 21.091], [2.61, 1.914, 17.421], [8.554, 3.92, 22.776], [6.259, 0.707, 18.411], [8.955, 2.991, 19.479], [6.924, 5.273, 20.927], [5.028, 6.297, 20.455], [5.061, 1.194, 22.581], [8.553, 6.447, 22.576], [3.3, 8.841, 24.592], [6.687, 7.689, 20.192], [2.455, 10.418, 16.574], [8.834, 8.074, 18.908], [3.893, 0.046, 14.897], [1.553, 2.446, 24.167], [6.986, 4.064, 19.108], [5.052, 7.694, 24.165], [8.536, 5.49, 18.817], [3.219, 5.386, 21.003], [10.305, 5.031, 23.059], [3.304, 6.398, 24.534], [1.557, 6.442, 22.576], [10.301, 8.842, 24.589], [3.303, 10.279, 23.064], [10.496, 4.354, 19.252], [6.802, 6.401, 24.533], [6.803, 8.843, 24.591], [8.554, 1.199, 22.581], [10.378, 9.408, 19.172], [1.555, 3.912, 22.772], [1.098, 1.047, 18.571], [3.304, 3.592, 24.589], [3.304, 5.031, 23.059], [8.552, 7.697, 24.161], [5.054, 2.447, 24.163], [3.306, 1.15, 24.534], [8.419, 1.312, 20.442], [1.549, 1.192, 22.584], [9.422, 2.508, 16.224], [0.138, 9.193, 12.667], [6.803, 10.285, 23.066], [6.991, 9.163, 18.79], [6.943, 8.06, 17.057], [3.096, 3.991, 17.351], [8.553, 2.447, 24.168], [4.777, 6.221, 16.313], [0.125, 4.739, 17.259], [6.807, 1.152, 24.541], [4.61, 9.134, 16.171], [5.95, 4.751, 13.884], [8.566, 6.722, 20.459], [3.479, 8.871, 19.747], [0.211, 3.635, 15.896], [10.371, 0.301, 20.839], [4.978, 9.619, 19.392], [2.266, 7.497, 16.694], [5.224, 5.012, 18.973], [8.486, 1.774, 14.954], [0.186, 8.997, 17.167], [9.178, 6.748, 16.687], [2.034, 9.116, 18.78], [6.522, 3.28, 17.302], [7.928, 5.413, 15.574], [2.64, 5.246, 14.437], [1.707, 6.667, 20.742], [8.648, 0.005, 18.93], [1.524, 5.992, 19.095], [3.255, 10.475, 20.93], [5.575, 7.731, 15.902], [6.165, 1.63, 16.962], [4.307, 3.943, 15.014], [6.896, 10.457, 20.914], [0.058, 4.855, 14.628], [4.472, 1.612, 16.339]]}, "structure_after_r2SCAN": {"cell_angstrom": [10.5, 10.5, 30.0], "elements": "O O O O O O Si Si O Si Si O Si Si O O O Si O O O O O Si O Si O O O O O O Si O O Si Si Si O Si O O O O Si O O O Si O O Si Si Si O Si O O O Si O Si O O O Si O O O Si O O O Hf O Hf O O Hf O O O O O Hf Hf O O O O O O Hf O Hf O O O O Hf O O O O O O Hf Hf Hf Hf O O Hf O O O Hf Hf O O O Hf O O O Hf Hf Hf O Hf O O O Hf Hf O O Hf O O O O O Hf Ge Ge O O O O Ge O Pm O O O O Ge O O O Ge Ge Pm O O O", "tags": "01001011010111000000111110000110010111011001010100001110001000111111111121122112221212221211211211112221111212112222212221212222212112111211211111111111111111111111111", "positions_angstrom": [[6.141, 8.973, 7.703], [1.575, 2.84, 16.03], [9.391, 1.949, 9.463], [10.166, 5.298, 6.657], [0.987, 7.589, 10.165], [6.963, 2.756, 8.815], [8.344, 3.202, 9.571], [1.896, 9.197, 17.189], [1.742, 6.793, 5.885], [4.233, 8.715, 10.915], [8.683, 5.002, 7.263], [8.981, 0.463, 11.52], [7.595, 4.922, 14.252], [1.774, 9.787, 12.723], [5.403, 3.307, 6.858], [3.148, 7.397, 8.062], [1.824, 9.548, 8.386], [3.17, 6.574, 6.657], [3.683, 3.306, 8.835], [4.172, 9.455, 9.452], [5.547, 9.051, 11.823], [8.117, 3.349, 14.072], [9.668, 5.879, 10.802], [3.131, 3.926, 10.276], [4.45, 7.152, 10.581], [0.199, 6.823, 6.407], [8.494, 9.266, 6.979], [4.538, 7.1, 5.928], [6.724, 8.22, 5.408], [2.896, 2.636, 11.199], [1.324, 3.48, 13.04], [7.877, 6.436, 7.042], [0.592, 8.653, 8.973], [1.805, 4.946, 10.182], [10.077, 9.801, 9.456], [9.043, 0.423, 9.919], [0.783, 6.108, 10.832], [6.301, 9.207, 13.26], [7.638, 0.006, 9.217], [8.245, 5.334, 11.386], [5.58, 10.509, 13.89], [3.407, 5.007, 6.909], [8.854, 4.558, 8.836], [1.137, 6.113, 12.418], [5.357, 8.448, 6.346], [6.865, 5.985, 10.777], [4.016, 9.436, 6.688], [3.436, 2.069, 13.866], [8.147, 7.855, 6.197], [7.968, 3.675, 6.577], [6.979, 1.038, 6.87], [7.304, 10.127, 7.691], [2.335, 2.265, 12.661], [5.318, 5.821, 10.307], [7.931, 9.284, 13.134], [4.506, 4.257, 7.824], [0.11, 7.644, 7.809], [5.345, 5.358, 8.738], [6.096, 7.949, 14.307], [3.329, 9.028, 8.136], [9.567, 7.525, 5.429], [6.842, 2.643, 7.205], [8.142, 3.718, 11.087], [9.395, 0.738, 14.135], [2.807, 9.076, 11.661], [9.271, 10.178, 12.894], [4.393, 4.676, 11.004], [7.214, 1.18, 15.854], [8.262, 5.652, 12.96], [1.373, 5.027, 13.587], [2.55, 9.665, 14.135], [1.571, 0.867, 12.406], [10.325, 3.97, 24.721], [3.419, 6.18, 17.803], [0.246, 8.189, 20.65], [10.323, 10.661, 23.196], [5.073, 9.542, 22.908], [6.587, 2.822, 20.431], [1.749, 1.717, 20.52], [5.072, 6.82, 22.709], [5.074, 4.291, 22.899], [6.821, 3.971, 24.719], [1.295, 3.551, 20.278], [8.573, 9.546, 22.903], [5.153, 1.341, 20.394], [6.823, 5.409, 23.189], [10.326, 6.777, 24.661], [10.321, 1.527, 24.673], [3.572, 2.172, 19.404], [1.572, 9.541, 22.904], [10.184, 5.701, 21.087], [4.178, 7.656, 19.056], [1.572, 8.068, 24.293], [3.092, 8.207, 21.228], [2.649, 2.133, 17.51], [8.574, 4.296, 22.907], [6.277, 1.015, 18.504], [8.966, 3.349, 19.634], [6.947, 5.618, 21.052], [5.075, 6.644, 20.597], [5.081, 1.57, 22.712], [8.573, 6.823, 22.706], [3.32, 9.217, 24.723], [6.725, 8.044, 20.332], [2.494, 10.635, 16.665], [8.85, 8.416, 19.033], [3.956, 0.261, 14.956], [1.573, 2.822, 24.298], [7.011, 4.387, 19.223], [5.072, 8.07, 24.296], [8.55, 5.841, 18.934], [3.26, 5.737, 21.136], [10.325, 5.407, 23.19], [3.324, 6.774, 24.665], [1.578, 6.818, 22.707], [10.321, 9.218, 24.72], [3.323, 10.655, 23.195], [10.536, 4.693, 19.378], [6.822, 6.777, 24.664], [6.823, 9.219, 24.722], [8.574, 1.575, 22.712], [10.416, 9.742, 19.255], [1.575, 4.289, 22.903], [1.111, 1.273, 18.703], [3.324, 3.968, 24.72], [3.324, 5.407, 23.19], [8.572, 8.073, 24.291], [5.075, 2.823, 24.294], [3.326, 1.526, 24.664], [8.446, 1.644, 20.554], [1.569, 1.568, 22.715], [9.462, 2.68, 16.31], [0.179, 9.317, 12.814], [6.823, 10.661, 23.197], [7.011, 9.484, 18.885], [7.019, 8.285, 17.175], [3.199, 4.241, 17.415], [8.574, 2.823, 24.298], [4.862, 6.469, 16.436], [0.073, 5.006, 17.362], [6.828, 1.528, 24.672], [4.743, 9.43, 16.298], [6.015, 4.828, 14.153], [8.596, 7.075, 20.582], [3.519, 9.188, 19.866], [0.189, 3.887, 16.0], [10.385, 0.627, 20.973], [5.017, 9.949, 19.541], [2.414, 7.724, 16.857], [5.231, 5.354, 19.094], [8.541, 1.975, 15.0], [0.25, 9.147, 17.289], [9.151, 7.006, 16.907], [2.082, 9.401, 18.894], [6.578, 3.573, 17.442], [8.092, 5.697, 15.6], [2.718, 5.36, 14.354], [1.735, 7.018, 20.859], [8.669, 0.332, 19.046], [1.563, 6.279, 19.23], [3.287, 10.819, 21.068], [5.642, 7.987, 16.001], [6.207, 1.934, 17.044], [4.27, 4.129, 15.142], [6.917, 10.822, 21.046], [0.132, 5.035, 14.685], [4.515, 1.888, 16.418]]}, "notes_on_the_results": {"known_limit": "Where our DFT code holds a lanthanide's 4f shell in the core, it uses pslibrary's PAW files with an added f projector. That projector was set by agreement with VASP, so a repeat in VASP isn't wholly independent. "}, "run_times": ["melt and quench of 2 cells with the learned potential PET-MAD, 64 runs (167 atoms): 2,065 to 4,726 s each on 4 vCPUs (AMD EPYC, Intel Xeon).", "r²SCAN relaxation in our DFT code, 127 runs (167 atoms): 105 to 1,175 s each on 16 vCPUs (AMD EPYC, Intel Xeon).", "HSE06 single point in our DFT code, 4 runs (167 atoms): 451 to 855 s each on 16 vCPUs (AMD EPYC)."]}